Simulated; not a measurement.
{"formula": "Cs2Sc2US6", "space_group": "C2/m", "property": "refractive index and optical absorption", "method": {"name": "r²SCAN+rVV10 by independent particles, moved to HSE06's gap, without excitons, local fields, phonons or spin–orbit coupling", "program": "dft", "known_error": "We have no test on magnets, and in our tests on 54 other crystals with direct gaps over 1.2 eV, it missed the refractive index measured below the gap by 3% on average."}, "notes": ["Spin–orbit coupling, which is left out, splits a partly filled f shell, and may change the gap and this spectrum markedly.", "The onsets share the error of HSE06's gap. We have no test on such magnets, and in our tests on four magnetic dioxides of actinides HSE06 missed the measured gap by 0.3 eV on average.", "Coordinates of k are in the reciprocal axes of the conventional cell.", "The remaining notes are on the crystal's structure and ground state.", "A partly filled 5f shell has several states in r²SCAN, and a calculation can end in one that is up to 0.1 eV per atom above the lowest, with another gap and another ranking of the magnetic orders.", "The ground state's moments on uranium are the spins alone, without the orbital moments that spin–orbit coupling brings. The real moments on uranium, and their order, may be quite different, or they may vanish.", "r²SCAN puts the filled 5f levels of uranium too high and the empty ones too low, so the real gap may be much wider than r²SCAN's.", "r²SCAN+rVV10 can choose the wrong magnetic order, or give one to a crystal that really has none."], "caution": "Some of these results are doubtful; see the notes after them.", "values": {"refractive_index_at_long_wavelengths": 2.13, "electronic_permittivity": 4.55, "refractive_index_at_589_nm": 2.23, "refractive_index_at_589_nm_by_polarisation": {"perpendicular to the ab plane": 2.09, "at 23° from a": 2.28, "at 23° from b": 2.3}, "birefringence_at_long_wavelengths": 0.157, "birefringence_at_589_nm": 0.212, "abbe_number": null, "onset_of_direct_absorption_at_1_per_μm_eV": 2.63, "onset_above_band_gap_eV": 0.15, "onset_of_direct_absorption_at_10_per_μm_eV": 4.55, "direct_absorption_at_589_nm_per_μm": 0, "efficiency_of_an_ideal_solar_cell_0.5_μm_thick_by_direct_absorption_percent": 8.6}, "structure": {"cell": {"a": 6.666, "b": 11.654, "c": 8.438, "beta": 105.36}, "sites": [["Cs", "4g", 0, 0.1659, 0], ["Sc", "4h", 0, 0.3328, 0.5], ["U", "2c", 0, 0, 0.5], ["S", "4i", 0.2866, 0, 0.3257], ["S", "8j", 0.2295, 0.1723, 0.6737]], "relaxed_in": "r²SCAN+rVV10", "starting_structure": "a calculated one from the Alexandria database"}, "ground_state": {"method": "r²SCAN+rVV10", "program": "dft", "energy_above_hull_meV_per_atom": 0, "magnetic_order": "ferromagnetic", "kind_of_order_is_decided_in_this_method": false}, "notes_on_the_results": {"notes": ["Every transition is moved up by 1.80 eV, which makes the least direct gap 2.57 eV, as in HSE06. The band gap in HSE06 is 2.48 eV, and without phonons nothing is absorbed between the two.", "The transition across r²SCAN+rVV10's least direct gap, at the zone-boundary point k = (0.5, 0.5, −0.5), is forbidden or nearly so: its Kane energy 2|p|²/m is under 0.01 eV. The first transition at that point whose mean Kane energy is 1 eV or more lies 2.35 eV higher.", "Some polarisation reaches 1 per μm at 2.60 eV, and at 3.09 eV all of them do, a spread of 0.49 eV. The first polarisation lies at 32° from b and the last at 17° from c, 87° apart. In between, the strongest absorption falls back to 1.2 per μm, at 2.90 eV.", "Up to 10 eV, the mean ε₂, smoothed by 0.1 eV, has 5 peaks, of which the lowest in energy and the most prominent are 0.79 at 3.2 eV, 6.7 at 5.3 eV, 6.2 at 7.6 eV and 5.0 at 9.3 eV.", "The mean index rises by 0.1097 from 656 to 486 nm, for an Abbe number of 11.2, which doesn't count, since the crystal absorbs at or near those wavelengths.", "Sunlight (AM1.5G) offers 6.4 mA/cm² above the band gap of 2.48 eV, of which a film 500 nm thick on a mirror, with no reflection at its front, absorbs 4.3 by direct transitions. With only the radiative loss of a perfect absorber with that gap, a film's efficiency would be 8.6%. That is as uncertain as the absorption near the edge.", "The shift exceeds the gap that it corrects, so the strength of the absorption near the edge is uncertain. Where that absorption is strong, the index is uncertain too, even at long wavelengths. In a magnet one shift for all transitions is crude, and those within an ion's own shell, which colour many such crystals, are missing. Its magnetic order, with its orbitals, has less symmetry than the given structure, and so adds to any difference between polarisations. Domains, or warmth, would average that part out. With uranium, spin–orbit coupling could lower the edge by anything from almost nothing to about 1.2 eV, and no value from this spectrum is corrected for that. If p, d or f levels of uranium form a band edge, spin–orbit coupling mixes them, which can brighten a weak or forbidden transition, though not one that parity forbids, and can shrink the spread between polarisations. r²SCAN+rVV10 misplaces the f levels of uranium, so the transitions from or to them are unreliable.", "The remaining notes are on the crystal's structure and ground state.", "The magnetic order is undecided, since the lowest states are too close to rank with confidence.", "A distortion to a lower symmetry strains the crystal by up to 0.4% and shifts atoms by up to 0.01 Å, which is averaged out in the structure that is given."]}, "run_times": {"this_property": ["HSE06 single point with band energies, with its SCF unconverged, 2 runs (11 atoms, 24 k-points, bands at 6 k-points, spin-polarised): 38 s to 1.9 min each on 16 vCPUs.", "PBEsol+U single point, 2 runs (11 atoms, 12 k-points, spin-polarised): 17 s to 2.2 min each on 4 vCPUs (Intel Xeon).", "PBEsol+U search for the lowest filling of the orbitals (11 atoms, 12 k-points, spin-polarised, light settings): 94 s on 4 vCPUs (Intel Xeon).", "HSE06 single point with band energies (11 atoms, 24 k-points, bands at 6 k-points, spin-polarised): 7.8 min on 16 vCPUs (AMD EPYC).", "r²SCAN+rVV10 single point with independent-particle optics, 2 runs (11 atoms, 144 k-points, spin-polarised): 9.5 min (1 k-point for the optics, 40 empty bands) and 22 min (79 empty bands, k·p interpolation between the k-points) on 16 vCPUs (Intel Xeon).", "Together these used 11 vCPU-hours."]}}